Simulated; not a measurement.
{"formula": "C9H18O5", "space_group": "P2_1", "property": "spin–orbit splittings at the band edges", "method": {"name": "r²SCAN with spin–orbit coupling", "program": "dft", "known_error": "In our tests on 11 semiconductors with no atom heavier than tellurium, r²SCAN's split-off energies were typically 5% under the measured ones (in Carrier and Wei, arXiv:cond-mat/0403409), while its gaps are usually too narrow, and its spin splittings have had only one test against measurement (Sakano et al., arXiv:1205.3005)."}, "notes": ["The bands, and so the gap, were made self-consistent with spin–orbit coupling, with no atom moved.", "Coordinates of k are in the reciprocal axes of the conventional cell.", "The remaining notes are on the crystal's structure and ground state.", "In a crystal of molecules, the gap in r²SCAN+rVV10 was typically 35 to 45% narrower than by G₀W₀ in our tests."], "values": {"r²SCAN_gap_without_the_coupling_eV": 5.67, "r²SCAN_gap_with_the_coupling_eV": 5.67, "valence_top_at": "zone-boundary point k = (0.5, 0, 0)", "conduction_bottom_at": "near k = (0.04, 0, −0.21)", "valence_spin_splitting_meV": 0, "valence_spin_splitting_coefficient_α_eV_Å": "under 0.05", "conduction_spin_splitting_meV": 0}, "structure": {"cell": {"a": 4.886, "b": 8.977, "c": 10.442, "beta": 90.82}, "sites": [["C", "2a", 0.0449, 0, 0.3821], ["C", "2a", 0.2076, 0.1159, 0.3101], ["C", "2a", 0.2071, 0.8815, 0.4554], ["C", "2a", 0.2292, 0.9494, 0.1138], ["C", "2a", 0.2327, 0.7071, 0.2535], ["C", "2a", 0.3147, 0.7866, 0.1289], ["C", "2a", 0.3155, 0.5428, 0.2452], ["C", "2a", 0.3683, 0.7672, 0.377], ["C", "2a", 0.3911, 0.0519, 0.2068], ["H", "2a", 0.0092, 0.9588, 0.1299], ["H", "2a", 0.0087, 0.7125, 0.2595], ["H", "2a", 0.0602, 0.8207, 0.5139], ["H", "2a", 0.0928, 0.4448, 0.6862], ["H", "2a", 0.0868, 0.5591, 0.5509], ["H", "2a", 0.1197, 0.2888, 0.2007], ["H", "2a", 0.1052, 0.9829, 0.9369], ["H", "2a", 0.214, 0.7263, 0.05], ["H", "2a", 0.2329, 0.4836, 0.3279], ["H", "2a", 0.34, 0.178, 0.3777], ["H", "2a", 0.3471, 0.9348, 0.5245], ["H", "2a", 0.3738, 0.4547, 0.0752], ["H", "2a", 0.3054, 0.6886, 0.8191], ["H", "2a", 0.3629, 0.2004, 0.949], ["H", "2a", 0.4079, 0.6725, 0.441], ["H", "2a", 0.4279, 0.3082, 0.6463], ["H", "2a", 0.449, 0.4861, 0.7466], ["H", "2a", 0.4609, 0.0338, 0.7504], ["O", "2a", 0.0168, 0.2178, 0.2528], ["O", "2a", 0.2182, 0.4678, 0.1326], ["O", "2a", 0.2783, 0.9945, 0.9847], ["O", "2a", 0.3964, 0.2798, 0.8874], ["O", "2a", 0.5152, 0.171, 0.1405]], "relaxed_in": "r²SCAN+rVV10", "starting_structure": "a measured one from the Crystallography Open Database"}, "ground_state": {"method": "r²SCAN+rVV10", "program": "dft", "energy_above_hull_meV_per_atom": 150, "magnetic_order": "none"}, "notes_on_the_results": {"notes": ["Without the coupling, neither edge is a threefold level that lies clear of the other bands, so no split-off energy is given.", "Spins at the valence edge: the band's two branches lie within 1 meV of each other. Near the zone-boundary point k = (0.5, 0, 0) they have no splitting that is linear in k, or one with a coefficient under 0.05 eV Å.", "Spins at the conduction edge: the band's two branches lie within 1 meV of each other. The edge lies 0.136 Å⁻¹ from Γ, where time reversal makes them meet, and 3.4 meV lower than the band there. That is more than the splitting, so the edge has been moved by something else, and no linear coefficient describes it."]}, "run_times": {"this_property": ["r²SCAN single point, 2 runs (64 atoms): 9 s (24 k-points) and 18 s (90 k-points) on 16 vCPUs (AMD EPYC).", "r²SCAN single point with band energies, 2 runs (64 atoms, 24 k-points): 13 s (bands at 21 k-points) and 30 s (bands at 62 k-points) on 16 vCPUs (AMD EPYC).", "r²SCAN+SOC single point with band energies (64 atoms, 24 k-points, with a search for the band edges over many further k-points): 1.9 min on 16 vCPUs (AMD EPYC).", "Together these used 49 vCPU-minutes."]}}